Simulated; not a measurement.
{"material": "amorphous Ge₃₂Sb₂₇Te₄₁", "nominal_atomic_percent": {"Ge": 32.0, "Sb": 27.0, "Te": 41.0}, "how_its_cells_were_made": "A learned potential (a NEP) cooled 6 melts of about 100 atoms (starting temperature 1200 K) at 0.7 K/ps, under 0.3 GPa, and another, PET-MAD, annealed them. VASP, in r²SCAN+rVV10 without spin, then relaxed each glass's atoms and volume at 0 K. The melts were cooled under a load, which was chosen to bring six trial glasses near their measured densities. So fast a quench leaves more disorder than a real glass has, and the composition may really crystallise or unmix.", "cell": "Number 5 of 6. One cell's values scatter about the glass's.", "atoms_in_the_cell": {"Ge": 31, "Sb": 26, "Te": 40}, "structure": {"method": "A learned potential's quench, last relaxed in r²SCAN+rVV10 by our DFT code.", "cubic_cell_side_angstrom": 14.556, "positions_angstrom": {"Ge": [[5.13, 5.96, 10.29], [11.08, 14.47, 11.71], [4.05, 0.48, 5.99], [6.74, 9.86, 3.53], [7.16, 7.6, 13.03], [12.62, 0.67, 3.8], [9.99, 8.81, 3.03], [8.5, 5.33, 10.61], [2.36, 4.61, 0.0], [2.95, 13.53, 11.54], [7.98, 8.97, 9.43], [12.68, 3.55, 1.44], [9.45, 0.95, 13.47], [5.18, 8.59, 0.03], [3.13, 3.81, 7.86], [1.18, 0.44, 1.17], [10.56, 11.75, 14.18], [1.75, 2.22, 14.09], [13.59, 14.19, 0.23], [2.95, 13.38, 1.98], [4.05, 7.57, 3.97], [0.79, 12.78, 3.98], [0.33, 6.8, 8.54], [11.01, 3.39, 13.19], [11.84, 2.22, 5.71], [4.66, 14.27, 0.36], [13.53, 0.02, 12.34], [9.0, 10.56, 6.13], [3.79, 7.23, 1.56], [4.13, 2.6, 9.86], [8.04, 12.91, 8.48]], "Sb": [[6.37, 13.08, 13.18], [1.2, 6.86, 0.93], [11.32, 8.17, 8.41], [0.68, 1.29, 3.64], [11.62, 1.04, 1.32], [6.34, 6.65, 5.06], [3.92, 6.3, 7.29], [5.82, 13.62, 4.45], [11.67, 7.72, 14.28], [1.92, 11.09, 7.81], [10.23, 1.11, 9.38], [1.29, 7.8, 12.73], [1.56, 11.23, 1.07], [10.84, 11.8, 11.46], [0.47, 12.39, 11.8], [7.27, 2.45, 7.26], [1.13, 10.02, 3.68], [0.23, 2.37, 11.83], [11.77, 5.29, 8.34], [10.74, 4.91, 2.75], [3.31, 3.0, 5.3], [10.61, 3.79, 10.48], [7.85, 2.74, 0.56], [6.06, 3.68, 4.8], [0.31, 4.0, 2.87], [13.01, 11.64, 1.01]], "Te": [[6.65, 10.87, 7.21], [4.62, 4.74, 1.36], [7.36, 5.76, 8.37], [9.74, 8.07, 5.86], [9.62, 7.59, 11.35], [5.7, 1.07, 2.39], [9.37, 9.47, 0.19], [13.23, 6.97, 10.53], [12.49, 7.54, 2.42], [3.12, 9.96, 13.46], [13.36, 9.86, 13.28], [2.55, 8.03, 9.08], [5.85, 10.87, 1.22], [2.05, 6.35, 5.14], [10.52, 11.88, 7.72], [7.4, 0.75, 11.65], [13.3, 4.68, 13.7], [5.68, 8.59, 10.93], [8.11, 0.1, 5.76], [9.43, 5.15, 0.0], [12.72, 12.75, 4.6], [13.04, 4.49, 4.96], [6.57, 4.89, 12.36], [0.58, 4.21, 8.22], [3.84, 11.79, 9.72], [1.72, 13.7, 6.41], [7.57, 7.31, 2.5], [4.19, 1.79, 13.35], [2.77, 5.38, 12.05], [1.94, 0.96, 9.98], [8.95, 11.49, 3.66], [12.71, 1.13, 7.99], [5.23, 0.6, 8.37], [3.71, 10.07, 4.75], [8.12, 11.33, 10.92], [14.13, 11.49, 9.3], [9.88, 3.91, 6.35], [8.57, 13.39, 0.43], [9.06, 2.48, 3.0], [13.59, 8.01, 6.63]]}}, "density": {"method": "The volume that VASP's r²SCAN+rVV10 gave after the learned potential's quench.", "known_error": "It was about 4% under the measured density in 32 chalcogenide glasses and films.", "g_per_cm3": 5.66}, "thermal_conductivity": {"method": "Calculated by the harmonic theory of Allen and Feldman, in r²SCAN+rVV10 without spin, by our plane-wave PAW DFT code. That relaxed the cell's atoms again at its volume, to 0.003 eV/Å, and found its force constants by perturbation theory, at 300 eV and Γ. They were interpolated to 4×4×4 wavevectors, with the long-ranged forces of the Born charges. A mode's diffusivity sums its couplings to the others by the heat flux, and we gave that sum's delta function a Gaussian's standard deviation of 0.32 meV, which is four spacings of the lower half of the modes. The modes have Bose–Einstein statistics, and the structure is frozen at every temperature. Anharmonicity, the long free paths of sound waves, any electrons' heat and a film's interfaces are left out.", "known_error": "It usually reads low, and it failed its check on changes. For about 35 chalcogenide glasses and films at room temperature, it gave a median of about 0.75 of the measured value, and 0.6 to 1.15 for eight in ten. Most bulk selenides read about 0.7, as did Ge₂Sb₂Te₅, the best-measured film, while one laboratory's films and two Te-rich glasses mostly read high. It followed the changes among bulk Ge–Ga–Se glasses, but among like tellurides it did worse than assuming none. Other temperatures are unchecked, and many such glasses soften or crystallise below 600 K.", "at_300_k_w_per_m_k": 0.15, "along_x_y_and_z_at_300_k_w_per_m_k": [0.154, 0.135, 0.16], "by_temperature_w_per_m_k": {"100 K": 0.14, "150 K": 0.146, "200 K": 0.148, "250 K": 0.149, "300 K": 0.15, "400 K": 0.15, "500 K": 0.151, "600 K": 0.151}}, "dielectric_response": {"method": "Perturbation theory in r²SCAN+rVV10 by our DFT code, on one shifted k-point, with the ions' part from the harmonic modes at Γ. One soft mode can dominate that part in a cell.", "known_error": "These weren't checked against measurements, and defect levels in a quenched cell's gap can inflate them. In 99 chalcogenide cells the electronic constant was a median 6% above that of a method in VASP, and the static one 9%. In this cell, the program warned that the k-points may be too few for this response.", "electronic_dielectric_constant": 20.3, "static_dielectric_constant": 33.7, "mean_born_charges_e": {"Ge": 1.4, "Sb": 1.52, "Te": -2.07}}, "run_times": ["r²SCAN+rVV10 relaxation, perturbation theory with a field and Allen–Feldman sums in our DFT code (97 atoms): 1,011 s on 16 vCPUs (AMD EPYC)."]}